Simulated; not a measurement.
{"material": "amorphous Al₆₈Ba₃₂ oxide", "nominal_atomic_percent": {"Al": 29.06, "Ba": 13.68, "O": 57.26}, "how_its_cells_were_made": "The learned potential PET-MAD-S 1.6 cooled 6 melts of about 102 atoms (starting temperature 3700 to 4300 K) at 82 to 95 K/ps, with its pressure corrected to DFT's, to 45% of their starting temperature, and then to 300 K in a few ps. VASP, in r²SCAN+rVV10 without spin, then relaxed each glass's atoms and volume at 0 K. Springs kept the hot anions from pairing. So fast a quench leaves more disorder than a real glass has, and the composition may really crystallise or unmix.", "cell": "Number 6 of 6. One cell's values scatter about the glass's.", "atoms_in_the_cell": {"Al": 30, "Ba": 14, "O": 59}, "structure": {"method": "A learned potential's quench, last relaxed in r²SCAN+rVV10 by our DFT code.", "cubic_cell_side_angstrom": 11.649, "positions_angstrom": {"Al": [[5.07, 4.48, 9.4], [7.64, 6.62, 3.39], [9.6, 6.09, 1.75], [3.39, 9.27, 9.13], [10.29, 8.74, 3.02], [3.67, 10.13, 0.49], [5.27, 4.31, 3.51], [3.57, 4.22, 6.43], [10.55, 3.28, 4.9], [9.05, 10.47, 1.56], [0.56, 5.68, 0.45], [3.16, 7.44, 6.29], [7.89, 10.79, 4.36], [5.68, 2.05, 7.27], [5.57, 7.32, 8.26], [9.34, 1.0, 11.06], [7.46, 2.4, 4.66], [6.22, 2.04, 10.36], [0.54, 3.41, 7.3], [1.43, 10.32, 7.14], [6.39, 9.27, 2.23], [10.71, 10.3, 9.47], [0.18, 5.99, 5.94], [3.16, 1.65, 0.37], [0.36, 2.79, 10.54], [0.76, 8.26, 5.07], [10.15, 8.1, 11.37], [1.23, 8.76, 11.13], [3.49, 4.44, 0.76], [6.05, 6.8, 5.41]], "Ba": [[6.69, 5.97, 0.16], [1.52, 4.34, 3.34], [10.54, 0.15, 5.73], [5.95, 0.8, 1.94], [2.92, 1.37, 8.73], [8.83, 2.84, 8.36], [7.02, 10.43, 10.06], [3.63, 7.43, 2.65], [2.83, 1.37, 4.69], [5.43, 10.17, 6.34], [9.44, 2.86, 2.01], [8.8, 8.18, 7.07], [0.66, 11.35, 1.44], [2.06, 5.86, 9.27]], "O": [[0.22, 9.1, 3.66], [9.18, 6.75, 0.18], [9.73, 0.29, 0.98], [6.31, 6.34, 7.03], [7.95, 0.85, 3.94], [5.22, 6.22, 9.55], [11.24, 4.85, 4.82], [0.63, 2.62, 8.83], [11.45, 10.26, 7.87], [7.62, 1.42, 11.26], [10.76, 2.67, 6.55], [4.52, 7.71, 5.18], [11.07, 7.57, 5.96], [7.12, 2.45, 6.39], [11.11, 5.22, 1.72], [10.33, 2.42, 10.95], [2.77, 10.59, 8.21], [0.17, 7.35, 11.46], [1.68, 6.71, 4.98], [4.27, 9.99, 10.49], [6.56, 8.74, 8.41], [4.74, 4.98, 1.91], [4.03, 8.18, 7.84], [3.83, 4.27, 10.68], [4.73, 1.62, 11.17], [11.46, 2.27, 3.74], [9.66, 8.9, 9.9], [7.51, 7.62, 4.88], [2.22, 5.68, 1.06], [8.9, 3.33, 4.47], [0.29, 5.15, 7.46], [9.47, 7.24, 3.08], [6.36, 10.26, 3.69], [6.24, 5.61, 4.14], [4.56, 1.03, 6.44], [9.26, 10.18, 3.33], [10.21, 9.15, 1.23], [3.23, 5.82, 6.97], [2.21, 9.21, 0.84], [2.12, 3.17, 6.53], [2.14, 8.28, 9.77], [3.28, 0.09, 1.19], [1.97, 8.87, 6.22], [6.18, 2.81, 3.5], [4.8, 9.47, 1.6], [3.96, 4.06, 4.71], [1.6, 1.67, 11.21], [6.66, 7.58, 2.23], [8.16, 10.49, 6.03], [6.22, 1.28, 8.77], [6.54, 3.73, 9.99], [4.67, 3.56, 7.81], [1.35, 11.57, 5.94], [0.23, 10.15, 10.79], [8.17, 5.23, 2.24], [9.56, 0.01, 9.64], [7.43, 10.19, 1.1], [0.58, 4.47, 10.88], [3.08, 2.91, 1.56]]}}, "density": {"method": "The volume that VASP's r²SCAN+rVV10 gave after the learned potential's quench.", "known_error": "It was 4% from the measured density (root mean square) in 45 oxide glasses and dense films.", "g_per_cm3": 3.86}, "thermal_conductivity": {"method": "Calculated by the harmonic theory of Allen and Feldman, in r²SCAN+rVV10 without spin, by our plane-wave PAW DFT code. That relaxed the cell's atoms again at its volume, to 0.003 eV/Å, and found its force constants by perturbation theory, at 500 eV and Γ. They were interpolated to 4×4×4 wavevectors, with the long-ranged forces of the Born charges. A mode's diffusivity sums its couplings to the others by the heat flux, and we gave that sum's delta function a Gaussian's standard deviation of 1.2 meV, which is four spacings of the lower half of the modes. The modes have Bose–Einstein statistics, and the structure is frozen at every temperature. Anharmonicity, the long free paths of sound waves, any electrons' heat and a film's interfaces are left out.", "known_error": "It usually reads low, and it failed its check on films. For about 55 bulk oxide glasses at room temperature, it gave a median 0.8 of the measured value, and 0.65 to 1.1 for eight in ten. About a quarter of those were measured as diffusivities, which we multiplied by our own heat capacities. For 19 oxide and nitride films the median was 0.8 too, but that range was 0.5 to 1.6, and it predicted the changes between one laboratory's films no better than assuming none. In–Zn and In–Ga–Zn oxides read 0.45 to 0.75, and no oxide of Hf or Zr could be checked. Other temperatures are nearly unchecked, and the cold values can be much lower still, as Si₃N₄'s was at 100 K.", "at_300_k_w_per_m_k": 0.729, "along_x_y_and_z_at_300_k_w_per_m_k": [0.827, 0.672, 0.687], "by_temperature_w_per_m_k": {"100 K": 0.354, "150 K": 0.5, "200 K": 0.603, "250 K": 0.676, "300 K": 0.729, "400 K": 0.797, "500 K": 0.836, "600 K": 0.86}}, "dielectric_response": {"method": "Perturbation theory in r²SCAN+rVV10 by our DFT code, on a shifted 2×2×2 mesh, with the ions' part from the harmonic modes at Γ. One soft mode can dominate that part in a cell.", "known_error": "These weren't themselves checked against measurements. In 356 oxide cells both constants were a median 2% above those of a method in VASP, whose static constant erred by about 25% against measured oxides. That one was 1.6 to 1.8 times too high for five of nine films with much La or Zr, and only 0.4 to 0.6 of the four highest measured constants, those of Nb₂O₅, SrTa₂O₆, LaLuO₃ and a bismuth borate.", "electronic_dielectric_constant": 2.83, "static_dielectric_constant": 10.8, "mean_born_charges_e": {"Al": 2.51, "Ba": 2.6, "O": -1.89}}, "run_times": ["r²SCAN+rVV10 relaxation, perturbation theory with a field and Allen–Feldman sums in our DFT code (103 atoms): 475 s on 16 vCPUs (AMD EPYC)."]}